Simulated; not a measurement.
{"property": "capture of carriers at a defect's level", "host": "rutile SnO₂", "formula": "SnO2", "space_group": "P4_2/mnm", "defect": "In on a site of Sn", "symbol": "In_Sn", "level": "(+1/0)", "series": ["Capture at the levels of In_Sn in rutile SnO₂", "Capture at the (+1/0) level of In_Sn in rutile SnO₂, alone and with a neighbouring defect", "Capture at the (+1/0) level of defects on a site of Sn in rutile SnO₂", "Capture at the (+1/0) level of In on a cation's site, in several hosts"], "method": "Every value is calculated by DFT, and not measured, in our plane-wave PAW DFT code. Each is under its method's name: the screened hybrid HSE06; DD-r²SCAN, which is r²SCAN with a share of 1/ε∞ = 0.243 of unscreened exact exchange; the middle-range hybrid HISS; or plain r²SCAN, whose gap is too narrow. The cell has 120 sites, on r²SCAN's lattice, with one mean-value k-point and smooth cutoffs centred on 510 eV (HSE06 and HISS) and 540 eV (DD-r²SCAN and r²SCAN). Each charge's start came from a search of many sites, shapes and spins in r²SCAN and HSE06, on an earlier build. HSE06 relaxed those starts. To find two states that a downhill path joins, one charge's structure is then given the other charge and relaxed. Each method relaxed both states at those spins, and followed each along the line through the minima, with closed shells kept unpolarised. Lower electronic states were searched for at both minima's structures, and not at the other points. The points take a looser SCF tolerance than the default, which moved a test's energy by under 0.2 meV. Where the carrier leaves its orbital on the defect, the difference of the two curves is extended as a straight line. Levels have Kumagai and Oba's correction (Phys. Rev. B 89, 195205), and count from that method's own band edges. The ions beyond the cell are added, as a second vibration that a point charge displaces, to the relaxation energies, Huang–Rhys factors, light, barriers and cross-sections. Cross-sections follow Alkauskas, Yan and Van de Walle (Phys. Rev. B 90, 075202), on each method's anharmonic curves. All take HSE06's electron–phonon coupling with the bands within 26 meV of the edge, uncorrected for the cell's charge, and a point charge's Sommerfeld factor at HSE06's harmonic mean mass. That analysis is by our own code. There is no spin–orbit coupling, dispersion term, vibrational entropy or narrowing of the gap by vibrations.", "lab_check": {"result": "This kind missed most of the marks that were set before it was compared with measurements. Only its levels passed. The figures are HSE06's, mostly for Si, Ge and GaN, and no gate oxide or silicon nitride was checked.", "levels": "Passed in HSE06 and DD-r²SCAN, and missed in the other two. 55 of 57 were found, and missed by 0.13 eV on average (10% of the gap), and by up to 0.67. DD-r²SCAN's missed by 0.13, HISS's by 0.18 and r²SCAN's by 0.28. Differences within a host missed by 0.14 eV, which is 90% of their mean size, though those over 0.2 eV had the right sign in 93% of pairs. The only three in oxides (Ga₂O₃ and ZnO) were all about 0.4 eV too shallow (34 to 71% of their depth). HSE06's gaps of GaN and AlN are 8% too narrow, and the other hybrids' 5 to 16% too wide. Oxides' gaps may be further off.", "relaxation_energies": "Missed. 20 were too large by 0.17 eV on average (53% of the measured mean), as an offset and not a factor, and the other hybrids' were larger still. In GaN about 0.07 eV of that comes from how the measured ones are defined. Changes within a host were good to 28%, and those over 0.1 eV had the right sign in 96% of pairs. Ten phonon energies were 37% too low, largely as they leave out the ions beyond the cell.", "light": "Missed. All 16 energies were too low, by 0.45 eV on average (17%; DD-r²SCAN's missed by 12% and HISS's by 11%) and by up to 1.3 in ZnO, though changes over 0.2 eV within a host all had the right sign. Ten widths in GaN were within 11% on average, but their order was unreliable.", "cross_sections": "Missed badly. 30 of 44 got a value. The 16 that release under three times their relaxation energy were off by a median factor of 10, and by up to 10⁵. The other 14 were off by a median factor of about 6,000, and by up to 10¹⁰ or more, nearly all too low, as were all 7 at attractive centres.", "barriers": "Missed. The cross-sections' own had a value for only 11, which missed by 0.02 eV on average, or as much as their size. Of the 16 classical barriers on the curves, 8 were under 0.1 eV, and the rest were 0.12 to 2.3 eV. So a high barrier or a small cross-section here doesn't show that the real capture is slow."}, "known_error": "A random sample, of 69 levels of 25 defects, was repeated in HSE06 in a cell about twice as large, at one k-point. In gaps over 2 eV the levels moved by 0.3% of the gap on average, the relaxation energies by 1.5% of their mean and the barriers by 5% of theirs. In narrower gaps those were 1.3%, 7% and 27%, the last mostly in a few cases. Cross-sections typically moved under twofold, but at worst by over 10⁵ (in Ge). By the later, fuller set of those repeats, about one in nine distances between the minima, and one in seven Huang–Rhys factors, moved by 10% or more. Searching 26 crossings in all coordinates changed their barriers by about 20% of their mean, and lowered 5 by over 0.1 eV. In a small cell, VASP's HSE06 repeated 172 sums of the two relaxation energies to 0.3% of their mean in the wider gaps, and to 0.5% in the narrower. In one more it ended in another electronic state, and was 55% higher. A barrier that rests on an extended curve is rough. Searching 61 defects again, with three times the random moves, found a lower state at 7 of their 183 stable charges (4%).", "definitions": "Q is the mass-weighted distance along the straight line from the higher charge's minimum (x = 0) to the lower's (x = 1). A charge's relaxation energy is its energy at the other's structure above its own minimum. Its phonon energy is from the cell's curvature along Q about that minimum, and its Huang–Rhys factor counts the phonons in its relaxation. A barrier on the curves is the least classical energy at which the two states meet, with the carrier at its band's edge. Tunnelling or a crossing off the line can make a real activation energy far lower, and a repulsive centre's field adds to it. Marcus's is (released − λ)²/4λ, for the mean relaxation energy λ, where the two are within twofold. A capture is inverted if it releases more than the final charge's relaxation energy. Light's energies are vertical ones, between the level and that band's edge. They're given where they lie in the gap and both charges keep the carrier on the defect, and don't show that it glows. A width is at half height, for a Gaussian. It takes one vibration along the line for all those in the cell, and so is narrower than they would give wherever soft and stiff ones both take part. A cross-section is for direct capture by many phonons alone, into one final structure, and is the coefficient over √(3kT/m), with the density-of-states mass. It leaves out capture through excited or hydrogen-like states, other vibrations, Auger capture and light, so a real one can be far larger. The carrier is taken to be in its band, though many oxides trap holes by themselves. A host's atom between the sites, with an empty site beside it, has sometimes just swung aside by about 1 Å, with its bonds whole. A small v is a vacancy.", "band_gap_eV": {"HSE06": 2.86, "DD-r²SCAN": 3.99, "HISS": 4.05, "r²SCAN": 1.78}, "level_above_valence_band_eV": {"HSE06": 0.28, "DD-r²SCAN": 0.93, "HISS": 0.94}, "distance_between_the_minima_u½Å": {"HSE06": 3.41, "DD-r²SCAN": 3.5, "HISS": 3.61}, "longest_move_of_an_atom_Å": {"HSE06": 0.17, "DD-r²SCAN": 0.18, "HISS": 0.19}, "part_of_each_relaxation_energy_from_ions_beyond_the_cell_eV": 0.28, "states": [{"charge": 1, "net_spin_μB": 2, "structure_in_HSE06": "One In lies on a 6-fold site of Sn, with 6 O at 2.06 to 2.30 Å.", "relaxation_is_a_rough_one_from_an_extended_curve_in": "HSE06 and DD-r²SCAN", "relaxation_energy_eV": {"HSE06": 1.12, "DD-r²SCAN": 1.26, "HISS": 1.37}, "phonon_energy_meV": {"HSE06": 24, "DD-r²SCAN": 26, "HISS": 26}, "Huang_Rhys_factor": {"HSE06": 38.0, "DD-r²SCAN": 42.0, "HISS": 46.0}}, {"charge": 0, "net_spin_μB": 1, "structure_in_HSE06": "One In lies on a 6-fold site of Sn, with 6 O at 2.08 to 2.29 Å.", "relaxation_energy_eV": {"HSE06": 1.29, "DD-r²SCAN": 1.38, "HISS": 1.46}, "phonon_energy_meV": {"HSE06": 29, "DD-r²SCAN": 29, "HISS": 29}, "Huang_Rhys_factor": {"HSE06": 39.0, "DD-r²SCAN": 41.0, "HISS": 44.0}}], "electron_capture": {"reaction": "In_Sn(+1) + e⁻ → In_Sn(0)", "centre": "attractive", "energy_released_eV": {"HSE06": 2.58, "DD-r²SCAN": 3.05, "HISS": 3.11}, "barrier_rests_on_an_extended_curve_in": "HSE06 and DD-r²SCAN", "Marcus's_barrier_eV": {"HSE06": 0.4, "DD-r²SCAN": 0.57, "HISS": 0.51}, "emitted_light_eV": {"HSE06": 1.29, "DD-r²SCAN": 1.67, "HISS": 1.65}, "its_width_at_0_K_eV": {"HSE06": 0.51, "DD-r²SCAN": 0.53, "HISS": 0.54}, "doubts_on_the_cross_section": "The coupling along the line is very weak, as it is where symmetry forbids it, so other vibrations, or a band just past the edge, may carry the capture. The coupling is that of one of several orbitals of nearly the same energy, so the carrier's own may differ. An attractive centre often captures much faster through its hydrogen-like states.", "direct_multiphonon_cross_section_at_300_K_cm²": {"HSE06": 1.1e-22, "DD-r²SCAN": 1.4e-24, "HISS": 2.3e-24}, "its_range_among_the_hybrids_in_decades": 1.9, "in_HSE06": {"coupling_eV_per_u½Å": 0.0003, "coupling_taken_at": "In_Sn(+1)", "Sommerfeld_factor_at_300_K": 7.0, "coefficient_at_300_K_cm³_per_s": 2.7e-15, "cross_section_cm²": {"150 K": 1.1e-23, "450 K": 6.1e-22}, "its_activation_energy_near_300_K_eV": 0.11}}, "hole_capture": {"reaction": "In_Sn(0) + h⁺ → In_Sn(+1)", "centre": "neutral", "energy_released_eV": {"HSE06": 0.28, "DD-r²SCAN": 0.93, "HISS": 0.94}, "barrier_rests_on_an_extended_curve_in": "HSE06 and DD-r²SCAN", "barrier_on_the_curves_eV": {"DD-r²SCAN": 0.02, "HISS": 0.04}, "Marcus's_barrier_eV": {"HSE06": 0.18, "DD-r²SCAN": 0.03, "HISS": 0.04}, "absorbed_light_that_frees_the_carrier_eV": {"HSE06": 1.57, "DD-r²SCAN": 2.32, "HISS": 2.4}, "doubts_on_the_cross_section": "The coupling is that of one of several orbitals of nearly the same energy, so the carrier's own may differ.", "direct_multiphonon_cross_section_at_300_K_cm²": {"HSE06": 2.6e-17, "DD-r²SCAN": 8.5e-15, "HISS": 4.9e-15}, "its_range_among_the_hybrids_in_decades": 2.5, "in_HSE06": {"coupling_eV_per_u½Å": 0.029, "coupling_taken_at": "In_Sn(+1)", "Sommerfeld_factor_at_300_K": 1.0, "coefficient_at_300_K_cm³_per_s": 2.6e-10, "cross_section_cm²": {"150 K": 1e-18, "450 K": 1e-16}, "its_activation_energy_near_300_K_eV": 0.1}}, "agreement_between_methods": {"the_level_lies": {"in the gap's lower half": "HSE06, DD-r²SCAN and HISS"}, "the_lower_barrier_on_the_curves_is": {"the hole's": "HSE06, DD-r²SCAN and HISS"}, "the_electron's_capture_is": {"inverted": "HSE06, DD-r²SCAN and HISS"}, "the_hole's_capture_is": {"not inverted": "HSE06, DD-r²SCAN and HISS"}, "range_of_λ_among_the_hybrids_as_percent_of_its_mean": 16}, "atoms_in_HSE06": {"orbital_that_takes_the_carrier": "By Löwdin's projections at x = 0.5 and one k-point, which can make like atoms differ, it has 74% on O6 (mostly p), and 3% on the half of the atoms that is furthest from the defect.", "bonds_and_near_distances_that_change_most_Å_from_+1_to_0": ["O6–In1 2.304 → 2.147", "Sn2–O6 2.173 → 2.022", "O6–Sn1 2.175 → 2.029", "Sn2–O8 1.998 → 2.084", "O2–In1 2.061 → 2.123", "O7–Sn1 2.009 → 2.070"], "columns": "atom | place at x = 0, in Å from the defect's middle | move to x = 1, in Å | moments at x = 0 and 1, in μB | Bader charges likewise", "nearest_atoms": ["In1 | 0.00 0.00 0.00 | 0.10 -0.10 0.06 | 0.01 0.01 | 2.04 2.04", "O1 | -0.80 0.79 1.73 | 0.01 0.00 -0.01 | 0.00 0.00 | -1.30 -1.32", "O2 | -0.80 0.79 -1.73 | 0.03 -0.03 0.05 | 0.00 0.00 | -1.30 -1.30", "O3 | 1.68 1.27 0.00 | 0.01 0.03 -0.02 | 0.02 0.01 | -1.30 -1.30", "O4 | -1.24 -1.70 0.00 | -0.04 0.00 -0.02 | 0.03 0.01 | -1.30 -1.30", "O5 | 1.13 -1.13 -1.66 | 0.01 -0.01 -0.03 | 0.85 0.84 | -0.75 -0.76", "O6 | 1.13 -1.13 1.66 | -0.02 0.01 0.00 | 0.85 0.00 | -0.75 -1.31", "Sn1 | 0.11 -0.11 3.28 | 0.08 -0.08 -0.08 | 0.01 0.00 | 2.63 2.64", "Sn2 | 2.67 -2.67 1.60 | -0.12 0.12 0.01 | 0.01 0.00 | 2.62 2.63", "O7 | -0.78 0.77 4.86 | 0.03 -0.03 -0.05 | 0.00 0.00 | -1.32 -1.32", "O8 | 4.07 -4.09 1.58 | -0.06 0.07 0.00 | 0.00 0.00 | -1.32 -1.31"]}, "curves_in_HSE06": {"columns": "x | Q in u½Å | the cell's energy in eV above its own minimum, of In_Sn(+1) | of In_Sn(0). Brackets mark a point that the curve leaves out, as one charge's electrons are changing their state there or before it, and a dash one that wasn't obtained.", "points": ["-1.81 | -6.17 | 2.594 | –", "-1.32 | -4.49 | 1.393 | –", "-0.85 | -2.91 | 0.594 | –", "-0.41 | -1.41 | 0.141 | (1.252)", "0.00 | 0.00 | 0.000 | 1.011", "0.25 | 0.85 | 0.052 | 0.587", "0.50 | 1.70 | 0.201 | 0.269", "0.75 | 2.55 | (0.395) | 0.069", "1.00 | 3.41 | (0.447) | 0.000", "1.36 | 4.63 | (0.603) | 0.154", "1.70 | 5.79 | (1.050) | 0.618", "2.04 | 6.94 | (1.831) | 1.420", "2.38 | 8.09 | (3.011) | 2.624"]}, "host_crystal": {"primitive_cell_Å": ["0.0000 0.0000 3.2007", "4.7596 0.0000 0.0000", "0.0000 4.7596 0.0000"], "supercell_matrix": [[-2, 2, -1], [2, -1, -2], [-2, -2, 1]], "nearest_image_Å": 12.4, "means_over_directions_in_r²SCAN": {"optical_permittivity": 4.12, "static_permittivity": 11.2, "mean_longitudinal_optical_phonon_meV": 79}, "masses_of_one_band_and_valley_in_HSE06": {"electron": {"density_of_states": 0.23, "harmonic_mean": 0.23}, "hole": {"density_of_states": 1.4, "harmonic_mean": 1.4}}}, "notes_on_the_results": {"notes_with_values_in_HSE06_unless_they_name_another_method": ["In r²SCAN a carrier spread over the cell on relaxing, so there are no values."]}, "run_times": ["HSE06 relaxation and search for lower electronic states in our DFT code, 3 runs (120 atoms): 20 to 33 s each on one H100.", "HSE06 in our DFT code: both charges' relaxations, the points of both curves, and the searches for lower electronic states (120 atoms): 194 s on one H100.", "HSE06 relaxation of the perfect supercell, and band edges in the primitive cell, in our DFT code (120 atoms): 16 s on one H200.", "HSE06 electron–phonon couplings with the band edges in our DFT code (120 atoms): 76 s on one H100.", "DD-r²SCAN in our DFT code: both charges' relaxations, the points of both curves, and the searches for lower electronic states (120 atoms): 233 s on one H100.", "DD-r²SCAN relaxation of the perfect supercell, and band edges in the primitive cell, in our DFT code (120 atoms): 12 s on one H200.", "HISS in our DFT code: both charges' relaxations, the points of both curves, and the searches for lower electronic states (120 atoms): 278 s on one H100.", "HISS relaxation of the perfect supercell, and band edges in the primitive cell, in our DFT code (120 atoms): 22 s on one H200.", "r²SCAN in our DFT code: both charges' relaxations, the points of both curves, and the searches for lower electronic states (120 atoms): 489 s on 32 vCPUs (Intel Xeon 6975P-C).", "r²SCAN relaxation of the perfect supercell, and band edges in the primitive cell, in our DFT code (120 atoms): 14 s on 32 vCPUs (Intel Xeon)."]}